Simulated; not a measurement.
{"formula": "In2TiO5", "space_group": "Pnma", "property": "dielectric response", "method": {"name": "r²SCAN perturbation theory, at 0 K", "program": "dft", "known_error": "In our tests against measurements, in r²SCAN, electronic permittivities under 5, in transition metals' compounds, were typically 10% off (4 crystals), and static ones from 20 to 40 were 16% off (20, mostly measured at room temperature)."}, "notes": ["The indices and the reflectance, at normal incidence, hold well below the gap and above the vibrations, and the polarisability is by Clausius and Mossotti's relation. A single permittivity is a mean over directions, and the single index and the reflectance follow from the mean electronic permittivity. The principal indices are listed lowest first, and the birefringence is their spread.", "Tensors have x along a and y in the plane of a and b, and a Born tensor is that of the atom at its site's listed position, with a row for each direction of the field. An element's sites are numbered in the structure's order.", "The listed frequencies are harmonic, at Γ and transverse, with each degenerate set given once. Stability away from Γ wasn't calculated.", "The remaining notes are on the crystal's structure and ground state.", "The gap in r²SCAN is typically 20 to 30% too narrow, by our tests."], "values": {"static_permittivity": 22.9, "electronic_permittivity": 4.98, "ionic_permittivity": 17.9, "refractive_index": 2.23, "principal_refractive_indices": [2.187, 2.189, 2.314], "birefringence": 0.127, "reflectance_below_the_gap": 0.145, "electronic_polarisability_Å3_per_formula_unit": 13.0, "static_permittivity_tensor": [[28.3, 0, 0], [0, 17.8, 0], [0, 0, 22.6]], "electronic_permittivity_tensor": [[4.79, 0, 0], [0, 5.35, 0], [0, 0, 4.78]], "born_charges_e": [{"site": "In1", "mean": 3.46, "tensor": [[3.45, 0, 0.15], [0, 3.6, 0], [0.19, 0, 3.33]]}, {"site": "In2", "mean": 3.54, "tensor": [[3.28, 0, 0.01], [0, 3.64, 0], [-0.13, 0, 3.7]]}, {"site": "Ti", "mean": 5.71, "tensor": [[5.34, 0, 0.09], [0, 6.78, 0], [0.17, 0, 5.01]]}, {"site": "O1", "mean": -2.42, "tensor": [[-2.24, 0, 1.18], [0, -1.74, 0], [1.01, 0, -3.27]]}, {"site": "O2", "mean": -2.43, "tensor": [[-2.89, 0, -0.5], [0, -2.12, 0], [-0.66, 0, -2.27]]}, {"site": "O3", "mean": -2.52, "tensor": [[-3.0, 0, 0.7], [0, -2.19, 0], [0.54, 0, -2.36]]}, {"site": "O4", "mean": -3.13, "tensor": [[-1.59, 0, -0.33], [0, -5.88, 0], [-0.35, 0, -1.92]]}, {"site": "O5", "mean": -2.22, "tensor": [[-2.34, 0, -0.34], [0, -2.09, 0], [0.02, 0, -2.22]]}], "infrared_active_frequencies_cm-1": [78, 108, 118, 125, 126, 143, 157, 163, 176, 193, 200, 222, 233, 251, 279, 293, 306, 319, 347, 362, 364, 384, 384, 412, 413, 433, 449, 463, 485, 487, 560, 580, 594, 609, 610, 734, 775], "permittivity_that_each_adds": [0.24, 0.05, 0.04, 0.95, 0.0, 0.05, 2.31, 0.07, 4.26, 1.07, 0.07, 0.1, 0.01, 0.01, 0.37, 0.01, 1.43, 1.89, 0.13, 0.9, 0.46, 0.12, 1.06, 0.12, 0.0, 0.13, 0.09, 0.49, 0.1, 0.02, 0.05, 0.0, 0.0, 0.01, 1.13, 0.15, 0.02], "other_optical_frequencies_cm-1": [71, 73, 78, 93, 95, 99, 102, 128, 132, 134, 134, 139, 151, 165, 165, 167, 190, 215, 222, 228, 253, 266, 267, 287, 299, 312, 317, 324, 325, 335, 354, 362, 368, 372, 383, 386, 392, 393, 402, 413, 423, 452, 455, 468, 508, 515, 521, 549, 569, 604, 610, 624, 725, 725, 789, 812], "highest_polar_longitudinal_frequency_cm-1": 846}, "structure": {"cell": {"a": 7.278, "b": 3.5, "c": 14.955}, "sites": [["In", "4c", 0.1, 0.25, 0.0835], ["In", "4c", 0.1725, 0.25, 0.7395], ["Ti", "4c", 0.1088, 0.25, 0.4221], ["O", "4c", 0.241, 0.25, 0.3195], ["O", "4c", 0.3464, 0.25, 0.4957], ["O", "4c", 0.3714, 0.25, 0.1487], ["O", "4c", 0.4265, 0.25, 0.9545], ["O", "4c", 0.4391, 0.25, 0.6756]], "relaxed_in": "r²SCAN", "starting_structure": "a calculated one from the Materials Project"}, "ground_state": {"method": "r²SCAN", "program": "dft", "energy_above_hull_meV_per_atom": 0, "magnetic_order": "none"}, "notes_on_the_results": {"notes": ["Of the 17.9 that the ions add to the mean permittivity, 4.26 comes from the vibration at 176 cm⁻¹ (kinetic energy 72% O and 26% In), 2.31 from that at 157 cm⁻¹ (75% O and 24% In) and 1.89 from that at 319 cm⁻¹ (90% O). The lowest vibration that adds 0.1 or more is at 78 cm⁻¹ (67% In, 18% Ti and 15% O), and adds 0.24. The polar vibrations' mean frequency, weighted by what each adds and taken over inverse squares, is 201 cm⁻¹.", "The lowest optical vibration's kinetic energy is 76% In and 18% O, and the highest one's 81% O and 18% Ti.", "The structure's symmetry forbids piezoelectricity."]}, "run_times": {"this_property": ["r²SCAN DFPT Γ-point phonons, permittivity and Born charges with their ground state (32 atoms, 42 k-points, 192-point k-mesh for the field's response in a reduced basis): 45 min on 16 vCPUs (AMD EPYC)."]}}